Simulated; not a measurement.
{"formula": "Sr2AgF6", "space_group": "Cmce", "property": "lattice thermal conductivity", "of": {"temperature_K": 600}, "method": {"name": "the phonons' Boltzmann equation with three-phonon, four-phonon and isotope scattering but none by spins, and wave-like tunnelling between branches, on forces from r²SCAN", "program": "The DFT code, phono3py 4.13 and FourPhonon 1.3, with our own scripts for the force constants", "known_error": "In our tests near 300 K, some in PBEsol, crystals that were too anharmonic for this method or had imaginary modes came out at 0.3 to 4 times the measured value."}, "notes": ["The crystal is taken as perfectly ordered, and any mixing of its elements on one kind of site, as in a solid solution, would usually lower the conductivity, and greatly if their masses differ widely.", "The forces are those of the ferromagnetic state that was calculated, at 0 K. Heat that the spins carry is left out, and so is their scattering of phonons. That scattering would lower the lattice's part, above all where the spins are disordered. In our test at 300 K, MnF₂, MnO and MnTe, and NiO and Fe₂O₃ with a U, came out at 0.7 to 1.4 times their measured conductivities, but Cr₂O₃ at 3.4 times.", "An element's sites are numbered in the order in which the structure lists them.", "Wavevectors q are in the reciprocal axes of the conventional cell.", "The remaining notes are on the crystal's structure and ground state.", "r²SCAN can choose the wrong magnetic order, or give one to a crystal that really has none."], "caution": "Some of these results are doubtful; see the notes after them.", "structure": {"cell": {"a": 16.994, "b": 5.766, "c": 5.763}, "sites": [["Ag", "4a", 0, 0, 0], ["Sr", "8d", 0.3349, 0, 0], ["F", "8e", 0.25, 0.2439, 0.25], ["F", "16g", 0.0849, 0.1859, 0.8136]], "relaxed_in": "r²SCAN", "starting_structure": "a guess, made by putting other elements into another crystal's structure, and relaxing or resizing it with learned potentials"}, "values": {"conductivity_W_per_m_K": null}, "ground_state": {"method": "r²SCAN", "program": "dft", "energy_above_hull_meV_per_atom": 3, "magnetic_order": "ferromagnetic", "kind_of_order_is_decided_in_this_method": false}, "notes_on_the_results": {"notes": ["The conductivity isn't settled, since in displacements as large as thermal motion's at 600 K the cubic forces are 31.8% of the harmonic ones, and we trust force constants of the lattice at rest only up to 30%. The fitted force constants give no imaginary phonon.", "Its phonons' widths are on average 8.9% of their frequencies, where we trust this perturbation theory only up to 8%. The solution itself came to 1.64 W/(m K), as a mean over directions. That and the figures below may be far off, and count as no values. In our tests, crystals that were too anharmonic mostly came out at 0.4 to 0.9 times their measured conductivities, but CuI at 4 times. The force constants were fitted to the forces in 78 randomly displaced supercells, with Born charges found by perturbation theory with PBEsol+U, on the crystal as relaxed in that, with a U of 5 eV on Ag.", "By direction, the solution came to 1.65 W/(m K) along a, 1.67 along b and 1.61 along c.", "The heat capacity is 2.57 MJ/(m³ K). In displacements as large as classical thermal motion's, the cubic forces are 32% of the harmonic ones. The strongest bonds set that figure, which says little of a loosely held atom. Over all the modes, most of which carry little heat, the phonons' widths are on average 8.9% of their frequencies. Four-phonon collisions make 22% of the scattering of those that carry the heat.", "Half of the heat is carried by phonons below 39 cm⁻¹, and nine tenths below 184, in a spectrum that reaches 477 and whose widest gap runs from 376 to 410. Half is carried by free paths of over 19 nm, in modes that hold 0.48% of the heat capacity. Half is carried by phonons that are faster than 2.4 km/s, and half by those that live longer than 6.4 ps. These medians follow whichever modes still carry the heat, so more scattering can raise them.", "By frequency, in steps of 25 cm⁻¹ from zero, the shares of the heat are 23, 41, 12, 4, 5, 3, 1, 2, 2 and 2%, with 5% above 250. By branch, counted from the lowest at each wavevector, the first 6 carry 30, 26, 18, 1, 2 and 1%, and the other 48 together 23%.", "These are the 8 modes with the largest shares of the heat on this mesh of 486 wavevectors, each with its number of equivalent wavevectors, its frequency, speed and lifetime, and their joint share: branch 3 at q = (1/3, 0, 0), ×2, 33 cm⁻¹, 5.0 km/s, 14 ps, 3.2%; branch 1 at q = (1/3, 1/9, 0), ×4, 23 cm⁻¹, 2.5 km/s, 31 ps, 3.2%; branch 1 at q = (1/3, 0, 1/9), ×4, 23 cm⁻¹, 2.5 km/s, 30 ps, 3.0%; branch 3 at q = (0, 0, 1/9), ×2, 29 cm⁻¹, 4.5 km/s, 15 ps, 2.8%; branch 2 at q = (1/3, 1/9, 1/9), ×8, 28 cm⁻¹, 2.4 km/s, 16 ps, 2.8%; branch 1 at q = (0, 1/9, 1/9), ×4, 21 cm⁻¹, 2.4 km/s, 31 ps, 2.8%; branch 1 at q = (1/3, 1/9, 1/9), ×8, 27 cm⁻¹, 2.4 km/s, 17 ps, 2.8%; branch 3 at q = (0, 1/9, 0), ×2, 29 cm⁻¹, 4.4 km/s, 15 ps, 2.6%. The modes nearest Γ also stand for the longer waves that the mesh misses, so their shares, and those of the lowest frequencies, depend on the mesh. The four-phonon rates are sampled at random, so the lifetime and share of a mode that is scattered mostly that way can be far off.", "It would be 25% higher without four-phonon scattering, the same with one isotope of each element, and the same by relaxation times. Tunnelling between modes gives 27% of it, or 0.45 W/(m K), which is left out of the shares of the heat above. Our own correction for the longest sound waves, which phono3py's mesh samples poorly, gives 12% of the conductivity. In grains of 100 nm, whose walls scatter every phonon, it is 1.38 W/(m K), or 84% as much. That includes 0.45 W/(m K) of tunnelling, which was calculated again with the walls' scattering added to the modes' widths. Of the heat in those grains, tunnelling aside, half is carried below 47 cm⁻¹ and nine tenths below 216, and the lowest three branches carry 67%. With tunnelling, the conductivity within such a grain is 1.36 W/(m K) along a, 1.41 along b and 1.36 along c. Tunnelling isn't calculated again for the mean values without four-phonon scattering and with one isotope of each element, but is held at 0.45 W/(m K).", "By the fitted force constants, the lowest optical mode at Γ is 67 cm⁻¹, with 80% of its kinetic energy on F (78% on F2) and 20% on Sr; and the lowest mode of the waves that double the cell, at the zone-boundary point q = (1, 0, 0), is 44 cm⁻¹, moving the atoms mostly along c, with 62% of its kinetic energy on Sr and 38% on F (23% on F2 and 15% on F1). A mode can be low because its atoms are heavy, so these shares needn't show which atom is held most loosely.", "At 600 K its phonons are strongly damped. Heat then also shifts their frequencies, which is left out, and can change the value by a third or more.", "A separate calculation of its harmonic spectrum, by frozen waves, found no imaginary mode at its own wavevectors.", "The remaining notes are on the crystal's structure and ground state.", "The magnetic order is undecided, since the lowest states are too close to rank with confidence.", "Without a U, the gap in r²SCAN of a compound with moments on an open d shell can be several times too narrow."]}, "run_times": {"this_property": ["Drawing of randomly displaced supercells: 2 s on 4 vCPUs (Intel Xeon).", "r²SCAN single point, 82 runs (spin-polarised): from 13 s (54 atoms, 6 k-points) to 74 s (90 atoms, 6 k-points) on 16 vCPUs (AMD EPYC), summing to 40 min.", "PBEsol+U single point, 5 runs (18 atoms, spin-polarised): from 9 s (24 k-points, light settings) to 30 s (160 k-points) on 4 vCPUs (AMD EPYC), summing to 73 s.", "PBEsol+U search for the lowest filling of the orbitals, 2 runs (18 atoms, 15 k-points, spin-polarised, light settings): 9 to 37 s each on 4 vCPUs (AMD EPYC).", "PBEsol+U relaxation (18 atoms, 36 k-points, spin-polarised, 5 steps): 12 s on 16 vCPUs (AMD EPYC).", "PBEsol+U single point with band energies, 2 runs (18 atoms, 160 k-points, spin-polarised): 18 s (bands at 25 k-points) and 20 s (bands at 65 k-points) on 16 vCPUs (AMD EPYC).", "PBEsol+U DFPT permittivity and Born charges with their ground state (18 atoms, 75 k-points, further k-points of its own for the field's response, spin-polarised): 42 s on 16 vCPUs (AMD EPYC).", "phono3py and FourPhonon, phonon Boltzmann transport with three-phonon scattering and randomly sampled four-phonon processes, after a fit of force constants to given forces (18 atoms, 486 three-phonon q-points): 5.8 min on 16 vCPUs (AMD EPYC).", "Together these used 13 vCPU-hours."]}}